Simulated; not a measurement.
{"formula": "CdAl2Cl8", "space_group": "Pc", "property": "relaxed structure and formation energy", "method": {"name": "r²SCAN+rVV10", "program": "dft", "known_error": "On layered crystals in our tests, it missed measured formation enthalpies by 0.08 eV per atom and volumes by 1.9% on average. Its competing phases and elements may have used one too. Put on one zero, their energies agreed within 0.13 meV per atom in nine of ten, but about one magnetic run in fifty ended in another state."}, "notes": ["A learned potential took the relaxation's first steps, and DFT finished it. No distortion of lower symmetry was looked for, except any that an order of spins or orbitals brings, so the crystal may be unstable against one.", "The hull is built from a list of measured and predicted phases of these elements, in the same method. Most of those were relaxed by a learned potential and then loosely by DFT, which in a few left the potential's cell as it was.", "A label such as Al1 counts that element's sites, in the structure's order.", "The formation energy is relative to hcp Cd, fcc Al and Cl₂ molecules.", "Our list of phases has no other structure of this formula, so none was compared.", "The gap of a halide in r²SCAN+rVV10 is typically 25 to 35% too narrow, by our tests."], "values": {"formation_energy_eV_per_atom": -1.719, "energy_above_hull_meV_per_atom": 20, "cohesive_energy_eV_per_atom": 3.48, "band_gap_eV": 4.58, "gap_is_direct": true, "least_direct_gap_eV": 4.58, "density_g_per_cm3": 2.59, "volume_Å3_per_atom": 26.25, "magnetic_order": "none", "dimensions_of_bonding": 2, "is_polar": true, "nearest_neighbours_Å": {"Al–Cl": 2.08, "Cd–Cl": 2.6}, "neighbours": {"Cd": "6 Cl at 2.60 to 2.70 Å [CdCl₆ octahedron, angles 79 to 99°]", "Al1 and Al2": "4 Cl at 2.08 to 2.19 Å [AlCl₄ tetrahedron, angles 102 to 114°]", "Cl1, Cl2, Cl3, Cl6, Cl7 and Cl8": "1 Al at 2.17 to 2.19 Å and 1 Cd at 2.60 to 2.70 Å (Al–Cl–Cd 87 to 119°)", "Cl4 and Cl5": "1 Al at 2.08 to 2.09 Å"}, "shortest_distances_of_other_pairs_Å": {"Cd–Al": 3.38}, "lowest_mixture_of_other_formulas": [{"formula": "AlCl3", "space_group": "C2/m", "share_of_atoms": 0.727, "formation_energy_eV_per_atom": -1.856, "structure_is_from": "the Materials Project"}, {"formula": "CdCl2", "space_group": "R-3m", "share_of_atoms": 0.273, "formation_energy_eV_per_atom": -1.429, "structure_is_from": "the Materials Project"}], "energy_above_that_mixture_meV_per_atom": 20}, "structure": {"cell": {"a": 7.032, "b": 6.434, "c": 12.78, "beta": 92.75}, "sites": [["Cd", "2a", 0, 0.2508, 0], ["Al", "2a", 0.1494, 0.0667, 0.2403], ["Al", "2a", 0.5613, 0.4372, 0.0439], ["Cl", "2a", 0.0518, 0.3788, 0.2009], ["Cl", "2a", 0.1627, 0.0757, 0.5854], ["Cl", "2a", 0.302, 0.4468, 0.9431], ["Cl", "2a", 0.4072, 0.0594, 0.3279], ["Cl", "2a", 0.535, 0.4148, 0.6877], ["Cl", "2a", 0.6577, 0.1177, 0.0602], ["Cl", "2a", 0.7841, 0.4231, 0.4533], ["Cl", "2a", 0.9182, 0.0881, 0.8164]], "relaxed_in": "r²SCAN+rVV10", "before_relaxation": {"source": "a calculated one from the Materials Project", "space_group": "Pc", "cell": {"a": 7.093, "b": 6.712, "c": 12.979, "beta": 92.58}, "sites": [["Cd", "2a", 0, 0.2423, 0], ["Al", "2a", 0.1455, 0.0654, 0.2392], ["Al", "2a", 0.5601, 0.4261, 0.0401], ["Cl", "2a", 0.0491, 0.3635, 0.1987], ["Cl", "2a", 0.1564, 0.0734, 0.5872], ["Cl", "2a", 0.3017, 0.4327, 0.9423], ["Cl", "2a", 0.4009, 0.0618, 0.325], ["Cl", "2a", 0.5318, 0.4233, 0.6791], ["Cl", "2a", 0.6551, 0.1207, 0.0585], ["Cl", "2a", 0.7838, 0.445, 0.4511], ["Cl", "2a", 0.9207, 0.0839, 0.8176]]}}, "notes_on_the_results": {"notes": ["Through its 6 Cl, Cd shares edges with 2 Al, and corners with 2 Al. Through its 4 Cl, each Al shares an edge with 1 Cd, and a corner with 1 Cd.", "The strongest bonds, judged by their lengths, form layers, and the shortest contact between those is Cl–Cl at 3.59 Å.", "No moments survive from a start with parallel spins.", "The band gap is direct, at Γ."]}, "run_times": {"relaxation_and_ground_state": ["The learned potential PET-MAD, first guess at the structure, which DFT may not use (22 atoms): 11 s on 4 vCPUs (Intel Xeon).", "r²SCAN+rVV10 single point (22 atoms, 18 k-points, spin-polarised): 16 s on 16 vCPUs (AMD EPYC).", "r²SCAN+rVV10 relaxation, 2 runs (22 atoms): 16 s (64 k-points, 2 steps) and 21 s (18 k-points, 8 steps) on 16 vCPUs (AMD EPYC).", "r²SCAN+rVV10 single point with band energies, 2 runs (22 atoms, 18 k-points): 9 s (bands at 6 k-points) and 23 s (bands at 57 k-points) on 16 vCPUs (AMD EPYC).", "Together these used 23 vCPU-minutes."]}}